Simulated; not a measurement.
{"formula": "ZrIn2", "space_group": "Pnma", "property": "optical response and colour of a metal", "method": {"name": "r²SCAN", "program": "dft", "known_error": "In our tests on 21 metals, its reflectance near 633 nm missed the measured one by 4 percentage points in the median, but by 19 to 28 in copper, TiN and AuAl₂, and in an earlier test by 38 in VN."}, "notes": ["The spectrum is that of independent particles, without local fields or spin–orbit coupling. The free electrons' damping isn't calculated, but taken as 0.1 eV. The transitions between bands are smeared by 0.1 eV, and their lifetimes, which would smooth peaks and dips, are left out.", "A reflectance is a flat surface's at normal incidence, and the colour is that of its mirror reflection in daylight. They and ε are means over polarisations. The film is free-standing and has that mean ε, and the sunlight is AM1.5G. The sphere is far smaller than the wavelength, and a value for a range is a mean over photon energy. The dip is the lowest clear local minimum from 390 to 750 nm, and its place is only rough.", "The lowest plasmon is taken as the first energy at which ε₁ rises through zero with an ε₂ under 2, or under 5 if that zero is sharp. The strongest peak of energy loss can lie far higher. Over 8 eV ε₁ often grazes zero, so the plasmon can be many eV wide, and another zero could have counted. Its energy hasn't been tested against measurement."], "caution": "The crystal's structure or ground state is in some doubt; see the notes after the results.", "values": {"unscreened_plasma_energy_of_free_electrons_eV": 3.99, "least_unscreened_plasma_energy_over_polarisations_eV": 3.58, "polarisation_of_plasmon_and_onset": "along b", "lowest_plasmon_eV": 13.27, "interband_onset_eV": null, "reflectance_percent": {"450 nm": 51, "550 nm": 50, "633 nm": 51, "650 nm": 51}, "permittivity_at_633_nm": {"ε1": 4.9, "ε2": 21}, "dip_in_reflectance": {"wavelength_nm": 490, "reflectance_percent": 49}, "interband_ε2": {"0.5 eV": 37, "0.75 eV": 27, "1 eV": 27, "1.25 eV": 24, "1.5 eV": 22, "2 eV": 20, "3 eV": 19, "5 eV": 11}, "colour_CIELAB": {"L*": 76, "a*": 1, "b*": -1, "C*": 2}, "sunlight_absorbed_by_an_opaque_piece_percent": 46, "daylight_through_a_10_nm_film_percent": 23, "width_of_hyperbolic_range_eV": 0.0, "absorption_of_a_small_sphere_in_water_um2_per_um3": {"400 to 700 nm": 12, "700 to 1350 nm": 5.4}, "mean_interband_ε2_from_800_to_2500_nm": 26}, "structure": {"cell": {"a": 6.232, "b": 4.274, "c": 10.076}, "sites": [["Zr", "4c", 0.1165, 0.25, 0.1036], ["In", "4c", 0.1234, 0.25, 0.4333], ["In", "4c", 0.1541, 0.25, 0.77]], "relaxed_in": "r²SCAN", "starting_structure": "a calculated one from the Alexandria database"}, "ground_state": {"method": "r²SCAN", "program": "dft", "energy_above_hull_meV_per_atom": 11, "magnetic_order": "none"}, "notes_on_the_results": {"notes": ["The free electrons' plasma energy is 3.99 eV (4.0 along a, 4.4 along b and 3.6 along c). The plasmon is given for light polarised along b, where the crystal conducts best. That polarisation's ε₁ first rises through zero at 0.87 eV, but with an ε₂ of 29 that is too damped to count as a plasmon. The lowest zero that is sharp, or has little loss, is the plasmon at 13.27 eV.", "For light polarised along b, the ε₂ of the transitions between bands is already over 1 at 0.3 eV, the lowest energy that is looked at, so no onset is given. A clear window, in which it stays under 1 just above the plasmon, is looked for only where the plasmon lies under 5 eV.", "At 633 nm, depending on the polarisation, it reflects 49% along a, 53% along b and 50% along c, a contrast of 4 points.", "The absorption of a small sphere of it in water has no strong, clear peak between 0.5 and 5 eV, but rises to 46 μm² per μm³ by 5 eV. The sphere's plasmon needs ε₁ near −3.5 and a small ε₂.", "From 2.84 eV to 3.37 eV, ε₁ is negative for one polarisation and positive for another, and that is the widest of several such stretches. But to count as hyperbolic it has to be larger in size than ε₂ in both, and no such range is 0.05 eV wide. Within that stretch it comes nearest at 3.23 eV, where ε is 1.8 + 20i along a, −0.06 + 18i along b and −1.5 + 17i along c.", "The remaining notes are on the crystal's structure and ground state.", "The crystal lies 11 meV per atom above another structure of this formula, one from the Materials Project in space group I4_1/amd."]}, "run_times": {"this_property": ["r²SCAN single point with independent-particle optics (12 atoms, 210 k-points, 105-point k-mesh for the optics, 174 bands, k·p interpolation between the k-points): 2.7 min on 4 vCPUs (Intel Xeon)."]}}